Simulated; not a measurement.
{"formula": "Ba2Cu2P2Te2O13", "space_group": "C2/c", "property": "vacancy", "of": {"defect": "Cu vacancy", "charge": 0}, "method": {"name": "r²SCAN supercell, relaxed in a fixed cell", "program": "dft", "known_error": "In 25 pure metals the vacancy's energy was 0.3 eV from the measured one on average and up to 1.1 eV off, and five vacancies other than O's in compounds with a gap were 0.2 to 1.1 eV too low; no alloy or metallic compound was checked, and of magnetic compounds only two oxides, whose O vacancies were 0.3 and 0.9 eV too high."}, "notes": ["Only the neutral defect was calculated, though in a crystal with a gap a charged one may cost less.", "An element's sites are numbered in the order in which the structure lists them.", "The values leave out spin–orbit coupling.", "The remaining notes are on the crystal's structure and ground state.", "r²SCAN can choose the wrong magnetic order, or give one to a crystal that really has none."], "caution": "The crystal's structure or ground state is in some doubt; see the notes after the results.", "values": {"formation_energy_with_its_atom_put_in_its_element_eV": null, "element_as": null, "change_of_net_moment_muB": null}, "structure": {"cell": {"a": 17.657, "b": 7.375, "c": 9.192, "beta": 99.95}, "sites": [["Ba", "8f", 0.1439, 0.1304, 0.6069], ["Cu", "4c", 0.25, 0.25, 0], ["Cu", "4e", 0, 0.1923, 0.25], ["P", "8f", 0.1637, 0.3325, 0.2676], ["Te", "8f", 0.0587, 0.3459, 0.9293], ["O", "4e", 0, 0.7821, 0.25], ["O", "8f", 0.0001, 0.2074, 0.46], ["O", "8f", 0.1109, 0.1679, 0.2879], ["O", "8f", 0.1155, 0.4705, 0.1627], ["O", "8f", 0.1413, 0.1878, 0.9297], ["O", "8f", 0.1962, 0.4131, 0.4177], ["O", "8f", 0.2316, 0.2573, 0.1993]], "relaxed_in": "r²SCAN", "starting_structure": "a measured one from the Crystallography Open Database"}, "ground_state": {"method": "r²SCAN", "program": "dft", "energy_above_hull_meV_per_atom": 0, "magnetic_order": "ferrimagnetic"}, "notes_on_the_results": {"notes": ["Its energy isn't settled. It changes the moments of atoms over 5.0 Å away by up to 0.7 μB, so the supercell has left the crystal's magnetic state. In a supercell of 126 atoms that repeats every 11.8 Å, the calculation gave 3.72 eV for the vacancy on Cu1, against fcc Cu (space group Fm-3m). The cell's net moment changed by 1.00 μB. A lone vacancy's energy in this crystal may be very different, so nothing here counts as a value. A learned potential (PET-OMat) gave DFT its first guess. Seven further starting structures for DFT had a new bond between two of the vacancy's anions. Those gave no clearly lower form.", "The remaining notes are on the crystal's structure and ground state.", "Its opposed Cu moments are equal, as in an antiferromagnet, and it counts as ferrimagnetic only because no symmetry relates their sites.", "Without a U, the gap in r²SCAN of a compound with moments on an open d shell can be several times too narrow."]}, "run_times": {"this_property": ["The learned potential PET-OMat, relaxations of a supercell with a vacancy (125 atoms, 2 defect positions): 4.3 min on 16 vCPUs (AMD EPYC).", "r²SCAN relaxation in a fixed cell, 12 runs (4 k-points, spin-polarised): from 2.9 min (125 atoms, 10 steps) to 20 min (125 atoms, 27 steps) on 16 vCPUs (Intel Xeon), summing to 99 min.", "r²SCAN single point, 5 runs (spin-polarised): from 45 s (42 atoms, 12 k-points) to 3.5 min (125 atoms, 12 k-points) on 16 vCPUs (Intel Xeon), summing to 9.8 min.", "Together these used 30 vCPU-hours.", "Its runs, timed or not, include those on the perfect crystal, but not any shared ones behind its element's energy."]}}